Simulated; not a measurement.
{"formula": "Ga2Te5", "space_group": "Cc", "property": "point defect", "of": {"defect": "Ga vacancy", "site": ["Ga", "4a", 0.0011, 0.3869, 0.6572]}, "method": {"name": "HSE06 supercell at one k-point, with the atoms held where r²SCAN+rVV10 left them after a search in PBEsol, and corrected for its size", "program": "VASP 6.6.1, with our DFT code for the band gap and the permittivities, and pydefect 0.10.1 for the correction"}, "notes": ["The remaining notes are on the crystal's structure and ground state.", "Without spin–orbit coupling, a narrow gap in r²SCAN+rVV10 of a compound of Sb, Te, Hg or Tl can be too wide as well as too narrow."], "caution": "Some of these results are doubtful; see the notes after them.", "structure": {"cell": {"a": 4.163, "b": 16.073, "c": 13.542, "beta": 90.15}, "sites": [["Ga", "4a", 0, 0.0042, 0], ["Ga", "4a", 0.0011, 0.3869, 0.6572], ["Te", "4a", 0.0011, 0.3083, 0.0809], ["Te", "4a", 0.001, 0.2391, 0.731], ["Te", "4a", 0.0014, 0.0139, 0.1981], ["Te", "4a", 0.4987, 0.3558, 0.9294], ["Te", "4a", 0.4996, 0.1031, 0.9584]], "relaxed_in": "r²SCAN+rVV10", "starting_structure": "a calculated one from the Open Quantum Materials Database"}, "values": {"host_band_gap_eV": 1.24, "stable_charges": null, "transition_levels": [{"charges": "+3/+1", "above_valence_band_eV": null, "below_conduction_band_eV": null}, {"charges": "+1/-1", "above_valence_band_eV": null, "below_conduction_band_eV": null}]}, "ground_state": {"method": "r²SCAN+rVV10", "program": "our DFT code", "energy_above_hull_meV_per_atom": 8, "magnetic_order": "none"}, "notes_on_the_results": {"notes": ["Charges from +3 to −1 were calculated, in a supercell of 56 atoms whose images lie 10.2 Å apart. There, at one mean-value k-point, away from Γ, VASP relaxed 19 defect structures with PBEsol, and then, with r²SCAN+rVV10, the best at each charge that the defect held. A relaxation stops, often at its first step in the second functional, once it is predicted to gain under 4 meV more in the first or 8 meV in the second, and that gain is counted. One that runs out of steps may have up to 50 meV left. The size correction (after Kumagai and Oba) uses a static permittivity taken as 13 to 92 by axis. In our DFT code's perturbation theory with r²SCAN a polar vibration is too near zero in frequency to fix the permittivity, and that vibration is taken as real and very soft. Of two sites it is on the one that is lowest at a charge of +1, by 0.44 eV in PBEsol. Its other charges were started only there, and on another site its levels may differ.", "VASP then ran HSE06 on four of the defect's structures and on the perfect cell, with the atoms held. Those are the states that were stable in r²SCAN or might become so, and the hybrid hasn't tested any other charge. The valence-band top is the perfect cell's highest level, moved by r²SCAN's step from its k-point to the true top, and the gap of 1.2 eV is HSE06's by our DFT code. These values leave out spin–orbit coupling, which narrows the ground state's gap by 0.06 eV.", "As the Fermi level rises through the gap, the defect's charge seems to go from +3 to +1, then −1. (+3/+1) isn't settled, and came out 0.01 eV above the valence-band top and 1.23 eV below the conduction-band bottom. It takes more than one electron at once, but there the charge +2 lies 0.04 eV higher, so near that a negative U isn't shown. (+1/−1) isn't settled: at a charge of 0, the search for a trapped hole found only one that has at most a quarter of its orbital on any one atom, and whose depth this method can't give. Such a carrier can still be a small polaron that one atom shares with its neighbours. By r²SCAN or r²SCAN+rVV10, with the self-interaction taken out, most that we examined had over two thirds of their orbital on seven atoms. Whatever that state's energy, the charges +1 and −1 cross 0.44 eV above the valence-band top and 0.80 eV below the conduction-band bottom, so the acceptor level is at least that deep. The charge of +1 may not be stable at all, since the state at a charge of 0 may lie lower.", "Counting from the valence-band top, the study from r²SCAN+rVV10's energies, in the same gap, has (+2/+1) at 0.01 eV; (+1/−1) unsettled at 0.35 eV. Not all of that study's levels are settled.", "At a charge of +1, one Te atom nearby moves 2.0 Å, into the empty site, and then has 2 Te at 2.82 to 2.85 Å. At a charge of −1, one Te atom nearby moves 1.5 Å towards the site, and then has 3 Te at 2.81 to 3.00 Å. At a charge of +3, one Te atom nearby moves 2.5 Å, into the empty site, and then has 3 Te at 2.81 to 3.20 Å, and 5 atoms have between them formed 4 Te–Te bonds of 2.81 to 3.20 Å.", "At a charge of +3 at least one starting structure didn't settle, or rearranged the whole cell, and is left out. That near the valence-band top, and at so high a charge, (+3/+1) may not lie in the gap at all, given the error of the correction for the cell's size.", "At a charge of +3 it has in effect become Te on Ga's site beside a vacancy of Te. No barrier to that change was calculated, so a plain vacancy may persist, with other levels. Only the nearest neighbours are listed, so longer bonds may be left out.", "The remaining notes are on the crystal's structure and ground state.", "The crystal's structure is within 0.1 Å of space group Cmc2_1.", "The crystal lies 8 meV per atom above another structure of this formula, one from the Materials Project in space group I4/m."], "on_the_method": {"known_error": "This sort of defect wasn't checked systematically, but donors' levels deeper than 0.1 eV were 0.3 eV from measured ones on average, and anion vacancies' 0.5 eV."}}, "run_times": {"this_property": ["Our DFT code, r²SCAN single point (14 atoms, 24 k-points): 18 s on 4 vCPUs (AMD EPYC).", "Our DFT code, r²SCAN single point (14 atoms, 96 k-points): 13 s on 16 vCPUs (AMD EPYC).", "Our DFT code, r²SCAN single point with band energies, 2 runs (14 atoms, 24 k-points): 16 s (bands at 37 k-points) and 44 s (bands at 66 k-points) on 16 vCPUs.", "Our DFT code, r²SCAN single point with band energies (14 atoms, 24 k-points, bands at 17 k-points): 37 s on 4 vCPUs (AMD EPYC).", "Our DFT code, HSE06 single point with band energies (14 atoms, 45 k-points, bands at 7 k-points): 6.0 min on 32 vCPUs (AMD EPYC).", "Our DFT code, r²SCAN single point with band energies (14 atoms, 45 k-points, bands at 4 k-points): 23 s on 4 vCPUs (AMD EPYC).", "Our DFT code, r²SCAN DFPT Γ-point phonons, permittivity and Born charges with their ground state (14 atoms, 81 k-points, 144-point k-mesh for the density and further k-points of its own for the field's response): 6.4 min on 16 vCPUs (AMD EPYC).", "pydefect, finite-size charge corrections, 33 runs: 2 to 5 s each on 4 vCPUs, summing to 91 s.", "Its runs, timed or not, include those on the perfect crystal, and the semilocal search for the defect's structures."]}}